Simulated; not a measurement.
{"material": "amorphous Ge₁₀Te₉₀", "nominal_atomic_percent": {"Ge": 10.0, "Te": 90.0}, "how_its_cells_were_made": "A learned potential (a NEP) cooled 6 melts of about 100 atoms (starting temperature 1200 K) at 0.7 K/ps, under 0.3 GPa, and another, PET-MAD, annealed them. VASP, in r²SCAN+rVV10 without spin, then relaxed each glass's atoms and volume at 0 K. The melts were cooled under a load, which was chosen to bring six trial glasses near their measured densities. So fast a quench leaves more disorder than a real glass has, and the composition may really crystallise or unmix.", "cell": "Number 3 of 6. One cell's values scatter about the glass's.", "atoms_in_the_cell": {"Ge": 10, "Te": 90}, "structure": {"method": "A learned potential's quench, last relaxed in r²SCAN+rVV10 by our DFT code.", "cubic_cell_side_angstrom": 15.378, "positions_angstrom": {"Ge": [[6.61, 10.58, 3.53], [11.49, 7.4, 2.42], [13.62, 4.25, 7.94], [10.64, 11.67, 3.77], [11.92, 14.92, 1.65], [8.13, 0.13, 14.78], [7.46, 11.64, 13.01], [2.84, 15.29, 10.15], [13.49, 5.26, 12.69], [5.38, 12.91, 12.57]], "Te": [[4.84, 9.3, 9.16], [11.14, 5.59, 11.68], [11.28, 2.74, 11.17], [8.24, 4.91, 4.87], [13.76, 10.89, 6.49], [4.22, 1.42, 13.29], [6.52, 2.67, 2.23], [4.84, 3.72, 8.69], [5.79, 11.91, 9.62], [1.52, 8.83, 6.79], [12.07, 13.38, 14.87], [3.08, 12.17, 11.61], [11.1, 11.46, 6.75], [6.01, 4.25, 14.91], [4.64, 0.22, 0.66], [1.44, 13.34, 6.92], [10.95, 6.26, 6.32], [8.35, 0.19, 8.22], [11.42, 2.86, 8.3], [1.44, 13.29, 13.58], [14.92, 8.78, 3.65], [4.16, 13.04, 6.19], [9.41, 12.34, 11.43], [4.79, 0.32, 5.7], [1.46, 5.95, 6.93], [0.64, 0.01, 11.85], [13.21, 6.84, 7.77], [1.21, 4.15, 1.13], [0.18, 3.92, 9.64], [3.6, 6.2, 9.5], [13.62, 6.41, 15.02], [10.42, 14.93, 13.3], [8.46, 10.22, 9.85], [7.4, 2.25, 4.97], [4.68, 12.98, 15.25], [3.17, 2.57, 10.75], [13.63, 1.02, 5.28], [11.67, 8.59, 12.41], [15.23, 6.4, 11.02], [8.47, 3.04, 13.93], [1.41, 0.51, 7.92], [0.96, 14.54, 4.0], [7.67, 3.22, 11.25], [1.66, 9.77, 9.36], [9.55, 0.61, 1.74], [9.45, 8.0, 3.97], [11.06, 2.03, 5.13], [6.23, 15.31, 11.96], [4.31, 9.56, 3.08], [11.14, 3.68, 2.82], [0.66, 0.07, 1.25], [1.06, 8.89, 1.3], [7.75, 12.95, 7.13], [2.46, 9.02, 13.4], [3.96, 4.36, 3.84], [13.65, 1.46, 1.29], [7.6, 12.51, 0.1], [6.56, 13.2, 3.25], [2.6, 12.24, 3.38], [4.87, 9.21, 14.78], [1.85, 6.25, 13.77], [10.87, 6.1, 0.22], [12.69, 9.73, 2.18], [7.24, 5.35, 1.93], [14.39, 9.31, 12.33], [10.31, 11.31, 0.75], [0.89, 11.63, 1.18], [12.71, 13.37, 3.58], [10.95, 8.85, 9.73], [8.18, 9.31, 1.76], [8.97, 6.8, 8.39], [8.84, 13.82, 4.62], [4.48, 9.38, 6.3], [14.14, 10.25, 9.37], [6.92, 9.1, 12.87], [14.7, 13.01, 10.59], [7.36, 5.94, 11.23], [4.72, 5.94, 12.06], [5.6, 0.69, 8.32], [14.86, 3.48, 5.7], [3.46, 5.85, 0.8], [1.93, 6.24, 4.2], [2.24, 2.24, 3.04], [7.36, 10.04, 5.98], [13.04, 5.69, 3.65], [13.72, 14.52, 8.46], [6.62, 5.93, 6.88], [11.09, 13.7, 8.56], [13.66, 2.68, 12.75], [1.24, 2.78, 14.1]]}}, "density": {"method": "The volume that VASP's r²SCAN+rVV10 gave after the learned potential's quench.", "known_error": "It was about 4% under the measured density in 32 chalcogenide glasses and films.", "g_per_cm3": 5.57}, "thermal_conductivity": {"method": "Calculated by the harmonic theory of Allen and Feldman, in r²SCAN+rVV10 without spin, by our plane-wave PAW DFT code. That relaxed the cell's atoms again at its volume, to 0.003 eV/Å, and found its force constants by perturbation theory, at 300 eV and Γ. They were interpolated to 4×4×4 wavevectors, with the long-ranged forces of the Born charges. A mode's diffusivity sums its couplings to the others by the heat flux, and we gave that sum's delta function a Gaussian's standard deviation of 0.25 meV, which is four spacings of the lower half of the modes. The modes have Bose–Einstein statistics, and the structure is frozen at every temperature. Anharmonicity, the long free paths of sound waves, any electrons' heat and a film's interfaces are left out.", "known_error": "It usually reads low, and it failed its check on changes. For about 35 chalcogenide glasses and films at room temperature, it gave a median of about 0.75 of the measured value, and 0.6 to 1.15 for eight in ten. Most bulk selenides read about 0.7, as did Ge₂Sb₂Te₅, the best-measured film, while one laboratory's films and two Te-rich glasses mostly read high. It followed the changes among bulk Ge–Ga–Se glasses, but among like tellurides it did worse than assuming none. Other temperatures are unchecked, and many such glasses soften or crystallise below 600 K.", "cautions": ["Some of these results are doubtful; see the notes after them."], "at_300_k_w_per_m_k": 0.139, "along_x_y_and_z_at_300_k_w_per_m_k": [0.146, 0.131, 0.14], "by_temperature_w_per_m_k": {"100 K": 0.132, "150 K": 0.136, "200 K": 0.138, "250 K": 0.139, "300 K": 0.139, "400 K": 0.14, "500 K": 0.14, "600 K": 0.14}, "notes_on_the_results": {"cautions": ["In this cell, some interpolated modes away from Γ are imaginary, and are left out."]}}, "dielectric_response": {"method": "Perturbation theory in r²SCAN+rVV10 by our DFT code, on one shifted k-point, with the ions' part from the harmonic modes at Γ. One soft mode can dominate that part in a cell.", "known_error": "These weren't checked against measurements, and defect levels in a quenched cell's gap can inflate them. In 99 chalcogenide cells the electronic constant was a median 6% above that of a method in VASP, and the static one 9%. In this cell, the program warned that the k-points may be too few for this response.", "electronic_dielectric_constant": 19.5, "static_dielectric_constant": 57.2, "mean_born_charges_e": {"Ge": 2.26, "Te": -0.25}}, "run_times": ["r²SCAN+rVV10 relaxation, perturbation theory with a field and Allen–Feldman sums in our DFT code (100 atoms): 3,544 s on 16 vCPUs (AMD EPYC)."]}